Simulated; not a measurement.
{"material": "amorphous Al₃₁Hf₂₈Ta₂₄Y₁₇ oxide", "family": "amorphous high-κ oxides", "design": {"base": "Hf", "second": "Y", "second_percent": 17, "third": "Ta", "third_percent": 24, "fourth": "Al", "fourth_percent": 31, "nitrogen": 0}, "nominal_atomic_percent": {"Al": 10.76, "Hf": 9.72, "O": 65.28, "Ta": 8.33, "Y": 5.9}, "method": "One cell of this glass, which learned potentials quenched from the melt and DFT then relaxed. One cell's values scatter about the glass's. Springs kept the hot anions from pairing. So fast a quench leaves more disorder than a real glass has, and the composition may really crystallise or unmix. VASP then calculated the cells in r²SCAN+rVV10 at one k-point, without spin. A cell counts as relaxed if no force is over 0.15 eV/Å. A learned potential proposes how the ions follow a strain or a field, and directions in which it slides are pinned. That can leave one cell's modulus a fifth too high. The moduli are Voigt's averages, an upper bound. Neighbours are counted within 1.32 times the cation's usual distance to its three nearest anions, and their means are over the cations. The mean bond length averages each kind of bond's median. The formation energy is from the elements' crystals and molecules, whose runs had their own cutoff and k-meshes, with no correction. The electrons' responses are plain r²SCAN's. The spectrum is of independent electrons on a finer mesh, with the empty bands raised by HSE06's shift. Tauc's line is fitted where α is 30,000 to 200,000 per cm, and no gap is given where it ends well below the cells' lowest transitions. The index is at 633 nm, from ε∞ in a finite field, with that spectrum's dispersion.", "check_against_measurements": {"summary": "Against measurements on dense films and bulk glasses of oxides and oxynitrides, this method's mean error, and its root-mean-square error in a change, were: density 1% low and 5% (45 cases); Young's modulus 18% low and 21% (29 cases); index 1% high and 3% (34 cases); dielectric constant κ 3% low and 37% (76 cases); Tauc gap 13% low and 23% (31 cases, and 1 with no value). Over amorphous materials of all sorts, they were 1% high and 2% for 50 bond lengths, and 1% high and 13% for 53 coordination numbers. No formation energy or thermal conductivity was compared.", "properties": {"density": {"bar": "met", "least_change_taken_as_resolved": "12%"}, "Young's modulus": {"bar": "missed, with an error in a change of 21% (23% among films), against a bar of 11% and 64% for predicting no change", "least_change_taken_as_resolved": "26%"}, "refractive index": {"bar": "missed, with an error in a change of 4.1% among films, against a bar of 3.5% and 19% for predicting no change", "least_change_taken_as_resolved": "7%"}, "dielectric constant κ": {"bar": "missed, with an error in a change of 37% (45% among films), against a bar of 15% and 90% for predicting no change", "least_change_taken_as_resolved": "57%"}, "Tauc gap": {"bar": "missed, with an error in a change of 23%, against a bar of 9% and 39% for predicting no change", "least_change_taken_as_resolved": "26%"}, "mean bond length": {"bar": "missed, with an error in a change of 2.7% among films, against a bar of 2% and 22% for predicting no change", "least_change_taken_as_resolved": "4%"}, "mean coordination number": {"bar": "missed, with an error in a change of 13% (15% among films), against a bar of 10% and 69% for predicting no change", "least_change_taken_as_resolved": "17%"}}}, "atoms_in_the_cell": {"Al": 11, "Hf": 10, "O": 68, "Ta": 9, "Y": 6}, "density_g_per_cm3": 7.241, "youngs_modulus_gpa": 147.78, "mean_coordination": 6.194, "mean_bond_length_angstrom": 2.066, "formation_energy_ev_per_atom": -3.426, "static_dielectric_constant": 18.194, "refractive_index": 2.037, "tauc_gap_ev": 4.779, "bulk_modulus_gpa": 133.272, "shear_modulus_gpa": 56.182, "electronic_dielectric_constant": 4.023, "hse06_gap_between_levels_at_gamma_ev": 4.5, "failures": [], "structure_from_the_learned_potential": {"cubic_cell_side_angstrom": 10.737, "positions_angstrom": {"Al": [[1.498, 9.396, 3.831], [6.979, 4.426, 1.054], [2.54, 10.532, 1.684], [6.316, 5.524, 3.742], [0.113, 9.431, 10.119], [0.694, 1.291, 3.529], [9.2, 0.282, 5.605], [0.155, 8.706, 7.326], [6.864, 1.38, 6.794], [9.628, 1.595, 0.323], [1.595, 1.279, 9.854]], "Hf": [[8.817, 6.852, 0.733], [3.802, 7.405, 3.305], [1.293, 6.77, 0.326], [10.438, 4.233, 10.032], [6.129, 6.929, 6.31], [3.723, 4.287, 5.88], [6.709, 2.618, 9.479], [9.03, 6.31, 7.924], [4.482, 2.044, 1.265], [8.988, 3.401, 6.347]], "O": [[2.323, 8.168, 4.833], [5.177, 0.17, 0.809], [1.879, 8.346, 7.517], [3.221, 3.38, 4.076], [0.514, 4.835, 1.295], [10.502, 8.12, 0.798], [10.689, 8.568, 3.737], [4.581, 2.316, 9.877], [4.157, 6.398, 9.504], [10.239, 1.85, 6.447], [8.585, 2.319, 9.897], [3.009, 2.182, 6.151], [7.364, 10.071, 9.964], [5.915, 8.546, 7.892], [3.97, 6.864, 6.875], [7.973, 8.517, 1.475], [9.214, 6.162, 2.635], [0.536, 5.196, 3.781], [7.867, 1.625, 5.375], [7.844, 7.438, 9.537], [5.468, 8.577, 2.422], [3.347, 1.01, 2.674], [3.24, 3.705, 1.283], [6.477, 2.675, 0.951], [6.798, 6.226, 0.793], [6.748, 5.889, 8.014], [2.962, 5.815, 4.507], [4.955, 5.909, 2.772], [2.741, 0.691, 0.245], [9.901, 10.63, 0.35], [8.789, 4.63, 0.617], [10.714, 7.046, 6.655], [5.967, 1.057, 8.342], [7.265, 4.347, 2.824], [1.845, 8.494, 10.204], [4.424, 3.759, 7.724], [5.177, 10.596, 4.502], [1.91, 0.384, 4.654], [8.002, 10.658, 7.142], [3.468, 10.72, 7.788], [2.048, 5.022, 6.72], [8.161, 9.495, 4.673], [0.403, 2.374, 10.521], [9.819, 0.734, 3.961], [5.367, 8.314, 10.47], [0.833, 10.696, 8.987], [5.08, 8.128, 4.931], [2.455, 6.368, 1.943], [7.163, 10.605, 2.547], [7.413, 2.945, 7.535], [1.536, 5.192, 9.772], [6.058, 4.506, 10.082], [9.287, 2.416, 1.858], [8.672, 5.42, 6.116], [2.765, 9.027, 2.512], [8.093, 7.841, 6.835], [9.216, 3.58, 4.288], [5.268, 1.782, 6.09], [10.085, 6.3, 9.86], [10.562, 9.979, 6.238], [0.921, 10.689, 2.369], [9.787, 8.792, 8.703], [2.326, 2.285, 8.618], [5.606, 5.132, 5.377], [5.324, 2.252, 3.311], [0.902, 2.929, 2.938], [9.733, 4.349, 8.151], [7.149, 7.025, 4.367]], "Ta": [[6.401, 9.26, 3.966], [7.685, 9.201, 8.328], [6.354, 9.511, 0.841], [4.154, 1.744, 7.874], [6.038, 6.482, 9.736], [2.193, 6.855, 6.245], [4.023, 1.429, 4.466], [9.831, 4.273, 2.646], [2.129, 4.55, 2.879]], "Y": [[7.564, 2.052, 3.234], [9.511, 9.813, 2.428], [3.672, 8.677, 8.768], [3.476, 4.285, 9.681], [1.317, 0.813, 6.895], [9.376, 7.117, 4.7]]}}, "structure_relaxed_by_dft": {"cubic_cell_side_angstrom": 10.693, "positions_angstrom": {"Al": [[1.54, 9.368, 3.816], [6.94, 4.454, 1.03], [2.593, 10.495, 1.629], [6.328, 5.496, 3.701], [0.039, 9.297, 10.105], [0.713, 1.307, 3.441], [9.178, 0.27, 5.587], [0.311, 8.818, 7.427], [6.852, 1.365, 6.776], [9.607, 1.578, 0.312], [1.548, 1.106, 9.72]], "Hf": [[8.735, 6.837, 0.739], [3.791, 7.368, 3.28], [1.232, 6.638, 0.311], [10.325, 4.136, 9.98], [6.114, 6.791, 6.299], [3.729, 4.337, 5.876], [6.692, 2.65, 9.434], [9.073, 6.378, 7.913], [4.578, 2.152, 1.322], [8.944, 3.444, 6.334]], "O": [[2.343, 8.13, 4.824], [5.055, 0.209, 0.885], [2.04, 8.274, 7.525], [3.274, 3.399, 4.05], [0.478, 4.804, 1.268], [10.406, 8.065, 0.828], [0.005, 8.543, 3.699], [4.554, 2.281, 9.875], [4.051, 6.424, 9.516], [10.171, 1.875, 6.462], [8.63, 2.417, 9.836], [3.02, 2.222, 6.1], [7.299, 10.089, 9.959], [5.818, 8.423, 7.997], [4.008, 6.471, 6.72], [7.908, 8.509, 1.488], [9.151, 6.186, 2.65], [0.529, 5.235, 3.749], [7.848, 1.62, 5.36], [7.792, 7.455, 9.531], [5.466, 8.524, 2.454], [3.278, 1.136, 2.558], [3.251, 3.725, 1.273], [6.55, 2.672, 0.937], [6.714, 6.242, 0.79], [6.707, 5.855, 8.033], [2.936, 5.786, 4.433], [4.94, 5.856, 2.754], [2.649, 0.151, 10.647], [9.848, 10.57, 0.298], [8.715, 4.647, 0.611], [0.024, 7.122, 6.694], [5.961, 1.058, 8.335], [7.292, 4.336, 2.788], [1.673, 8.357, 10.112], [4.405, 3.731, 7.714], [5.082, 10.532, 4.412], [1.956, 0.416, 4.583], [7.961, 10.595, 7.111], [3.444, 10.684, 7.691], [1.926, 4.962, 6.598], [8.18, 9.455, 4.633], [0.46, 2.272, 10.45], [9.814, 0.753, 3.945], [5.292, 8.341, 10.518], [0.778, 10.483, 8.772], [5.066, 8.095, 4.995], [2.449, 6.361, 1.917], [7.136, 10.594, 2.542], [7.365, 2.956, 7.503], [1.481, 5.083, 9.698], [5.976, 4.507, 10.062], [9.313, 2.42, 1.831], [8.626, 5.477, 6.106], [2.82, 9.027, 2.519], [7.993, 7.829, 6.822], [9.2, 3.58, 4.292], [5.249, 1.701, 6.066], [10.027, 6.236, 9.851], [10.576, 9.942, 6.184], [0.95, 10.661, 2.3], [9.708, 8.675, 8.657], [2.302, 2.197, 8.572], [5.678, 5.017, 5.309], [5.356, 2.246, 3.298], [0.931, 2.958, 2.956], [9.699, 4.38, 8.093], [7.113, 7.017, 4.33]], "Ta": [[6.372, 9.172, 4.0], [7.585, 9.143, 8.32], [6.329, 9.556, 0.887], [4.147, 1.733, 7.841], [5.933, 6.529, 9.694], [2.182, 6.812, 6.24], [3.995, 1.435, 4.43], [9.773, 4.312, 2.649], [2.148, 4.556, 2.894]], "Y": [[7.599, 2.04, 3.226], [9.491, 9.766, 2.414], [3.533, 8.948, 9.074], [3.445, 4.272, 9.658], [1.319, 0.892, 6.772], [9.346, 7.189, 4.727]]}}, "run_times": ["melt and quench on the learned potential PET-MAD-S 1.6 (with VASP's single points, to correct its pressure), 6 runs (98 to 104 atoms): 5,752 to 6,627 s each on 4 vCPUs (AMD EPYC).", "r²SCAN+rVV10 relaxation in VASP, 6 runs (98 to 104 atoms): 399 to 841 s each on 16 vCPUs (AMD EPYC, Intel Xeon).", "r²SCAN response to a field in VASP, 4 runs (98 to 104 atoms): 1,575 to 1,938 s each on 16 vCPUs (AMD EPYC).", "r²SCAN+rVV10 force constants in VASP, 4 runs (98 to 104 atoms): 710 to 1,084 s each on 16 vCPUs (AMD EPYC).", "r²SCAN+rVV10 elastic constants in VASP, 5 runs (98 to 104 atoms): 1,035 to 1,291 s each on 16 vCPUs (AMD EPYC).", "HSE06 levels in VASP, 4 runs (98 to 104 atoms): 269 to 361 s each on 16 vCPUs (AMD EPYC, Intel Xeon).", "r²SCAN optical spectrum in VASP, 4 runs (98 to 104 atoms): 547 to 1,078 s each on 16 vCPUs (AMD EPYC, Intel Xeon).", "r²SCAN+rVV10 elastic constants in VASP, with no result: 1,054 s on 16 vCPUs (AMD EPYC)."]}